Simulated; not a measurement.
{"formula": "Ba2SrGa2As4", "space_group": "C2/m", "property": "refractive index and optical absorption", "method": {"name": "r²SCAN+rVV10 by independent particles, moved to HSE06's gap, without excitons, local fields, phonons or spin–orbit coupling", "program": "dft", "known_error": "In our tests on 54 crystals with direct gaps over 1.2 eV, it missed the refractive index measured below the gap by 3% on average, while Abbe numbers were about a quarter too high, and absorption near the edge was often only half the measured."}, "notes": ["Coordinates of k are in the reciprocal axes of the conventional cell."], "caution": "Some of these results are doubtful; see the notes after them.", "structure": {"cell": {"a": 16.206, "b": 4.212, "c": 7.814, "beta": 110.04}, "sites": [["Ba", "4i", 0.1275, 0, 0.5511], ["Sr", "2a", 0, 0, 0], ["Ga", "4i", 0.3325, 0, 0.0261], ["As", "4i", 0.2122, 0, 0.1787], ["As", "4i", 0.4736, 0, 0.2663]], "relaxed_in": "r²SCAN+rVV10", "starting_structure": "a calculated one from the Alexandria database"}, "values": {"refractive_index_at_long_wavelengths": 3.42, "electronic_permittivity": 11.7, "refractive_index_at_589_nm": 3.69, "refractive_index_at_589_nm_by_polarisation": {"at 8° from c": 3.54, "along b": 3.69, "nearly perpendicular to the bc plane": 3.85}, "birefringence_at_long_wavelengths": 0.464, "birefringence_at_589_nm": 0.312, "abbe_number": null, "onset_of_direct_absorption_at_1_per_μm_eV": 0.51, "onset_above_band_gap_eV": 0.08, "onset_of_direct_absorption_at_10_per_μm_eV": 1.78, "direct_absorption_at_589_nm_per_μm": 13, "efficiency_of_an_ideal_solar_cell_0.5_μm_thick_by_direct_absorption_percent": 10.6}, "ground_state": {"method": "r²SCAN+rVV10", "program": "dft", "energy_above_hull_meV_per_atom": 20, "magnetic_order": "none"}, "notes_on_the_results": {"notes": ["Every transition is moved up by 0.28 eV, which makes the least direct gap 0.48 eV, as in HSE06. The band gap in HSE06 is 0.43 eV, and without phonons nothing is absorbed between the two.", "The transition across r²SCAN+rVV10's least direct gap, at the zone-boundary point k = (1, 0, 0), is weak: its Kane energy 2|p|²/m is 0.18 eV, as a mean over polarisations. The first transition at that point whose mean Kane energy is 1 eV or more lies 2.14 eV higher.", "Some polarisation reaches 1 per μm at 0.50 eV, and at 1.47 eV all of them do, a spread of 0.97 eV. The first polarisation lies perpendicular to the ab plane and the last at 15° from a, 76° apart.", "Up to 7 eV, the mean ε₂, smoothed, has peaks of 2.2 at 0.7 eV and 14 at 4.1 eV.", "Light of 589 nm lies above the direct gap, so the index there is the real part of a complex one, which we haven't tested and which can change fast with the wavelength. The mean index rises by 0.0628 from 656 to 486 nm, for an Abbe number of 42.8, which doesn't count, since the crystal absorbs at or near those wavelengths.", "Sunlight (AM1.5G) offers 66.8 mA/cm² above the band gap of 0.43 eV, of which a film 500 nm thick on a mirror, with no reflection at its front, absorbs 62.8. With only the radiative loss of a perfect absorber with that gap, a film's efficiency would be 10.6%. That is as uncertain as the absorption near the edge.", "The shift exceeds the gap that it corrects, so the strength of the absorption near the edge is uncertain.", "The onsets share the error of HSE06's gap. In our tests on 27 semiconductors to which it gave under 1 eV, HSE06 missed the measured gap by 0.2 eV on average.", "The remaining notes are on the crystal's structure and ground state.", "In r²SCAN+rVV10, a gap as narrow as this crystal's is often half the real one, or less."]}, "run_times": {"this_property": ["HSE06 single point with band energies, 2 runs (9 atoms, 80 k-points): 39 s (bands at 7 k-points) and 42 s (bands at 5 k-points) on 16 vCPUs (AMD EPYC).", "r²SCAN+rVV10 single point with independent-particle optics, 2 runs (9 atoms, 144 k-points): 37 s (1 k-point for the optics, 28 empty bands) and 15 min (60 empty bands) on 4 vCPUs (AMD EPYC).", "Together these used 84 vCPU-minutes."]}}